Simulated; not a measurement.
{"formula": "Sc3Ag3Au2", "space_group": "P-62m", "property": "Mössbauer parameters", "of": {"nucleus": "197Au"}, "method": {"name": "r²SCAN", "program": "dft", "known_error": "Those of linear gold(I) were 11 to 38% too small, and those of square-planar gold(III) up to 1.9 mm/s off, most of all where the measured one is near zero."}, "notes": ["Spin–orbit coupling is left out, which can move the gradients at and beside Au. In our tests it moved some heavy elements' by next to nothing, and Bi's in Bi₂Se₃ by over half.", "The line was fitted to shifts from −1.47 to +2.45 mm/s, so one outside that range may be further off."], "structure": {"cell": {"a": 7.324, "c": 3.375}, "sites": [["Sc", "3f", 0.4071, 0, 0], ["Ag", "3g", 0.7746, 0, 0.5], ["Au", "2d", "1/3", "2/3", 0.5]], "relaxed_in": "r²SCAN", "starting_structure": "a calculated one from the Alexandria database"}, "values": {"sites": {"Au": {"isomer_shift_mm_per_s": null, "quadrupole_splitting_mm_per_s": 2.16, "Vzz_1e21_V_per_m2": 20.4, "asymmetry": 0, "Vzz_axis": "along c"}}}, "ground_state": {"method": "r²SCAN", "program": "dft", "energy_above_hull_meV_per_atom": 55, "magnetic_order": "none"}, "notes_on_the_results": {"notes": ["The parameters are for atoms at rest. Velocities are for the γ ray of 77.3 keV. The splitting has the sign of eQVzz, for the ground level's tabulated quadrupole moment Q of +547 mb (Stone, IAEA, INDC(NDS)-0833, 2021).", "At Au the isomer shift comes out as +6.89 mm/s.", "By Löwdin's projections in the DFT code, Au's d orbitals hold 9.57 electrons, and dxy + dx²−y² − (dxz + dyz)/2 − dz² is −0.01, with z along the axis of Vzz. These counts move charge from anions to cations, so they compare only between sites with like neighbours, and to about 0.03 electron. A positive imbalance makes Vzz more positive, but uneven p orbitals, which aren't counted, often outweigh it.", "The isomer shift is against a source in Pt, from the density at the nucleus by a straight line that is fitted to the measured shifts of 12 sites. It misses those by nearly a fifth of their range, so the shift isn't given as a value."]}, "run_times": {"this_property": ["r²SCAN single point with electric field gradients (8 atoms, 2,904 k-points): 2.7 min on 4 vCPUs (Intel Xeon).", "r²SCAN single point with electric field gradients on a coarser k-mesh as a check (8 atoms, 1,539 k-points): 71 s on 4 vCPUs (Intel Xeon).", "r²SCAN single point (8 atoms, 735 k-points): 26 s on 4 vCPUs (AMD EPYC).", "Together these used 17 vCPU-minutes."]}}